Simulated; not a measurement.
{"formula": "Sc2Rh4GaGe", "space_group": "P4/mmm", "property": "relaxed structure and formation energy", "method": {"name": "r²SCAN", "program": "dft", "known_error": "On alloys and other crystals with few anions or none in our tests, it missed measured formation enthalpies by 0.05 eV per atom and volumes by 1.5% on average. Its competing phases and elements may have used any of our builds. Put on one zero, their energies agreed within 0.13 meV per atom in nine of ten, but about one magnetic run in fifty ended in another state."}, "notes": ["A learned potential took the relaxation's first steps, and DFT finished it. No distortion of lower symmetry was looked for, except any that an order of spins or orbitals brings, so the crystal may be unstable against one.", "The hull is built from a list of measured and predicted phases of these elements, in the same method. Most of those were relaxed by a learned potential and then loosely by DFT, which in a few left the potential's cell as it was.", "In our tests the cohesive energies of 22 transition metals missed by 0.4 eV per atom on average, and a compound carries its elements' errors in proportion.", "The states at the Fermi level are averaged over about 0.1 eV.", "A label such as Sc1 counts that element's sites, in the structure's order.", "The formation energy is relative to hcp Sc (ferromagnetic in r²SCAN, unlike the real metal; the moments lower that metal by about 40 meV per Sc atom), fcc Rh, α-Ga and diamond Ge.", "Our list of phases has no other structure of this formula, so none was compared."], "caution": "Some of these results are doubtful; see the notes after them.", "structure": {"cell": {"a": 4.397, "c": 6.129}, "sites": [["Sc", "1a", 0, 0, 0], ["Sc", "1d", 0.5, 0.5, 0.5], ["Rh", "4i", 0, 0.5, 0.2491], ["Ga", "1b", 0, 0, 0.5], ["Ge", "1c", 0.5, 0.5, 0]], "relaxed_in": "r²SCAN", "before_relaxation": {"source": "a guess, made by putting other elements into another crystal's structure, and relaxing or resizing it with learned potentials", "space_group": "P4/mmm", "cell": {"a": 4.387, "c": 6.202}, "sites": [["Sc", "1a", 0, 0, 0], ["Sc", "1d", 0.5, 0.5, 0.5], ["Rh", "4i", 0, 0.5, 0.2484], ["Ga", "1b", 0, 0, 0.5], ["Ge", "1c", 0.5, 0.5, 0]]}}, "values": {"formation_energy_eV_per_atom": -0.961, "energy_above_hull_meV_per_atom": 24, "cohesive_energy_eV_per_atom": 5.53, "band_gap_eV": 0.0, "states_at_fermi_level_per_eV_per_atom": 0.56, "unenhanced_sommerfeld_coefficient_mJ_per_K2_per_mol_of_atoms": 1.33, "density_g_per_cm3": 9.02, "volume_Å3_per_atom": 14.81, "magnetic_order": "none", "dimensions_of_bonding": 3, "is_polar": false, "nearest_neighbours_Å": {"Rh–Ga": 2.68, "Rh–Ge": 2.68, "Sc–Rh": 2.68}, "neighbours": {"Sc1": "8 Rh at 2.68 Å, 2 Ga at 3.06 Å and 4 Ge at 3.11 Å", "Sc2": "8 Rh at 2.68 Å, 2 Ge at 3.06 Å and 4 Ga at 3.11 Å", "Rh": "4 Sc at 2.68 Å, 2 Ge at 2.68 Å, 2 Ga at 2.68 Å and 6 Rh (1 at 3.05, 1 at 3.08 and 4 at 3.11 Å)", "Ga": "8 Rh at 2.68 Å and 6 Sc (2 at 3.06 and 4 at 3.11 Å)", "Ge": "8 Rh at 2.68 Å and 6 Sc (2 at 3.06 and 4 at 3.11 Å)"}, "lowest_mixture_of_other_formulas": [{"formula": "ScRh2Ga", "space_group": "Fm-3m", "share_of_atoms": 0.5, "formation_energy_eV_per_atom": -1.038, "structure_is_from": "the Materials Project"}, {"formula": "Sc4Rh7Ge6", "space_group": "Im-3m", "share_of_atoms": 0.283, "formation_energy_eV_per_atom": -0.982, "structure_is_from": "the Materials Project"}, {"formula": "Sc2Rh5Ge", "space_group": "Pbam", "share_of_atoms": 0.2, "formation_energy_eV_per_atom": -0.852, "structure_is_from": "Alexandria"}, {"formula": "ScRh", "space_group": "Pm-3m", "share_of_atoms": 0.017, "formation_energy_eV_per_atom": -1.075, "structure_is_from": "the Materials Project"}], "energy_above_that_mixture_meV_per_atom": 24}, "notes_on_the_results": {"notes": ["In a separate calculation of its elastic constants at 0 K, a strain lowered the structure's energy, so it came out mechanically unstable. These values are for it undistorted.", "The relaxed crystal is itself among the listed phases, one built by analogy with a form of Mg₂Rh₄GaGe.", "No lower state came from starting with parallel or opposed spins. The first, coarse run had moments, which died in the relaxation."]}, "run_times": {"relaxation_and_ground_state": ["The learned potential PET-MAD, first guess at the structure, which DFT may not use (8 atoms): 9 s on 4 vCPUs (AMD EPYC).", "r²SCAN single point, 11 runs: from 7 s (8 atoms, 256 k-points, light settings) to 25 s (16 atoms, 128 k-points, spin-polarised, light settings) on 4 vCPUs (AMD EPYC), summing to 3.0 min.", "r²SCAN relaxation, 3 runs (8 atoms, 5 steps): from 6 s to 11 s (both of those: 288 k-points, spin-polarised) on 16 vCPUs (AMD EPYC), summing to 26 s.", "r²SCAN single point with band energies (8 atoms, 392 k-points, bands at 186 k-points): 23 s on 4 vCPUs (AMD EPYC).", "Together these used 21 vCPU-minutes."]}}